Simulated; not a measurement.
{"formula": "HoAuPb", "space_group": "F-43m", "property": "surface energy and work function", "of": {"face": "(1 1 0)", "termination": "HoAuPb, with HoAuPb at 2.39 Å beneath it as cut"}, "method": {"name": "r²SCAN on a slab", "program": "our DFT code", "known_error": "In our r²SCAN tests, work functions were 0.2 eV too low on average and up to 0.7 (37 faces of 16 crystals), and five elements' mean surface energies within 21% of measurement; compounds' are untested."}, "notes": ["The surface stress is rough: in our test on one face of a metal, it went from 0.8 to 1.9 N/m with the mesh and the thickness.", "The cut breaks 12.4 Ho–Pb (3.38 Å), 6.2 Au–Pb (2.93 Å) and 6.2 Ho–Au (2.93 Å) bonds per nm², for the two new faces together.", "The slab is bare and stoichiometric. A learned potential (PET-OMat) chose its cut and starting positions, from which r²SCAN relaxed it. A reconstruction may have been missed, and no other thickness was tried.", "The values leave out spin–orbit coupling.", "The remaining notes are on the crystal's structure and ground state.", "Ho is calculated as trivalent, with its 4f electrons held in the core, so their moment and levels are left out. Its PAW file is pslibrary's, regenerated with an added f projector that was set by agreement with VASP.", "The ground state's values with spin–orbit coupling are our DFT code's without it, plus the changes that VASP finds in r²SCAN, since our DFT code can't add it with our PAW files that hold 4f electrons in the core."], "caution": "The crystal's structure or ground state is in some doubt; see the notes after the results.", "values": {"surface_energy_J_per_m2": 1.18, "work_function_eV": 3.91, "tensile_surface_stress_averaged_over_directions_N_per_m": 1.4, "outer_atoms_move_out_from_slab_middle_A": {"Ho": -0.16, "Au": -0.03, "Pb": 0.36}}, "structure": {"cell": {"a": 6.756}, "sites": [["Ho", "4a", 0, 0, 0], ["Au", "4c", 0.25, 0.25, 0.25], ["Pb", "4b", 0.5, 0.5, 0.5]], "relaxed_in": "r²SCAN", "starting_structure": "a measured one from the Crystallography Open Database", "slab": {"atoms": 21, "thickness_A": 16.7, "surface_cell": {"a": 4.78, "b": 6.76, "gamma": 90.0}}}, "ground_state": {"method": "r²SCAN", "program": "our DFT code", "energy_above_hull_meV_per_atom": 0, "magnetic_order_without_4f_moments": "none"}, "notes_on_the_results": {"notes": ["The remaining notes are on the crystal's structure and ground state.", "The ground state's bands, in r²SCAN, touch or overlap only slightly, and that functional can close a real gap."]}, "run_times": {"this_property": ["The learned potential PET-OMat, first guess at the structure, which DFT may not use (3 atoms): 11 s on 4 vCPUs (AMD EPYC).", "The learned potential PET-OMat, screening and relaxations of candidate slabs, 3 runs (at most 112 atoms): from 27 s (1 face) to 2.1 min (8 faces) on 16 vCPUs (AMD EPYC), summing to 3.0 min.", "Our DFT code, r²SCAN relaxation in a fixed cell, 3 runs (cell with vacuum): from 12 s (12 atoms, 64 k-points, 5 steps) to 49 s (21 atoms, 48 k-points, 4 steps) on 16 vCPUs (AMD EPYC), summing to 1.7 min.", "Our DFT code, r²SCAN single point, 2 runs (cell with vacuum): 37 s (21 atoms, 96 k-points) and 42 s (30 atoms, 64 k-points) on 16 vCPUs (AMD EPYC).", "Our DFT code, r²SCAN single point, 4 runs: from 60 s (12 atoms, 144 k-points, cell with vacuum) to 2.1 min (3 atoms, 2,688 k-points) on 4 vCPUs (Intel Xeon), summing to 6.0 min.", "Together these used 2.0 vCPU-hours.", "These runs were for 3 cuts of its faces together."]}}